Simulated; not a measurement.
{"formula": "VGaAl2", "space_group": "I4/mmm", "property": "electron–phonon coupling and superconductivity", "method": {"name": "Harmonic phonons and their coupling to the electrons by linear response in r²SCAN, without spin–orbit coupling, and then the isotropic Eliashberg equations, with an assumed μ* of 0.13, the conventional value (arXiv:cond-mat/9604124), which we take at the phonons' root mean square energy", "program": "dft", "known_error": "In our tests on 39 superconductors it gave 0.3 to 5.5 times the measured transition temperature, and typically 1.3 times, on 20 its λ was typically 1.5 times the value inferred from experiment, and a few metals that hardly superconduct, or don't, got transitions of up to 12 K."}, "notes": ["The mesh of phonons stands for a supercell 13 Å wide. The electrons' smearing of 0.4 eV, with which the phonons were calculated, can hide a weak charge-density wave. For the sums over the Fermi surface, the phonons and their coupling were interpolated onto a much denser mesh.", "A transition temperature of zero means that none was found down to 0.1 K."], "caution": "Some of these results are doubtful; see the notes after them.", "values": {"electron_phonon_coupling_lambda": 0.04, "lambda_by_the_element_that_moves": {"V": 0.01, "Ga": 0.01, "Al": 0.02}, "three_lowest_branches_share_of_lambda_percent": 19, "most_strongly_coupled_share_of_the_zone_that_gives_half_of_lambda_percent": 4, "superconducting_temperature_K": 0.0, "superconducting_temperature_at_other_mu_star_K": {"0.10": 0, "0.16": 0}, "superconducting_temperature_anisotropic_K": 0.0, "sommerfeld_coefficient_with_phonon_enhancement_mJ_per_K2_per_mol_of_formula_units": 1.1, "states_of_both_spins_at_fermi_level_per_eV_per_atom": 0.11, "plasma_energy_eV": 1.6, "root_mean_square_fermi_speed_1e6_m_per_s": 0.35, "coupling_weighted_logarithmic_mean_phonon_energy_meV": 28, "coupling_weighted_root_mean_square_phonon_energy_meV": 33, "lambda_times_mean_square_phonon_energy_meV2": 43, "phonon_energy_below_which_half_of_lambda_lies_meV": 34, "highest_phonon_energy_meV": 54}, "structure": {"cell": {"a": 3.726, "c": 8.302}, "sites": [["V", "2a", 0, 0, 0], ["Ga", "2b", 0, 0, 0.5], ["Al", "4d", 0, 0.5, 0.25]], "relaxed_in": "r²SCAN", "starting_structure": "a calculated one from the Alexandria database"}, "ground_state": {"method": "r²SCAN", "program": "dft", "energy_above_hull_meV_per_atom": 2, "magnetic_order": "none"}, "notes_on_the_results": {"notes": ["The density of states is averaged over much less than 0.1 eV, and a mean over that range differs from it.", "With an eighth of the points on the mesh for the Fermi surface, λ comes out 3% higher. The density of states on the mesh for the Fermi surface is 6% below the converged one, so λ is probably about as much too low. The figure that is given for the states at the Fermi level is the converged one, and not the mesh's. The phonons' own mesh wasn't refined. At q = (0.5, 0, 0.5) in the reciprocal axes of the cell that is given, where a distortion would double the primitive cell, the phonons are merely interpolated, so an instability there could be missed."]}, "run_times": {"this_property": ["r²SCAN single point (4 atoms, 147 k-points): 4 s on 4 vCPUs (Intel Xeon).", "r²SCAN relaxation (4 atoms, 600 k-points, 3 steps): 6 s on 4 vCPUs (Intel Xeon).", "r²SCAN relaxation (4 atoms, 3,888 k-points, 3 steps): 11 s on 16 vCPUs (Intel Xeon).", "r²SCAN DFPT electron–phonon coupling with its ground state, Boltzmann resistivity and Eliashberg equations (4 atoms, 864 k-points, 32-point q-mesh, 16,384-point fine k- and q-mesh): 44 min on 16 vCPUs (Intel Xeon).", "Together these used 12 vCPU-hours."]}}